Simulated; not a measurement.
{"series": "Al(C2H5)F* → AlF* + C2H5*, on the clean faces of conductors", "what_changes": "the face", "about": "These values are gathered from the members' own records, and the series may have further members that aren't given here. A pair of members is compared in the methods that have both. The methods disagree on it if two put it in opposite orders, each by more than any stated margin, and it's otherwise too close to tell if one is within that margin. Signs are counted likewise. A percentage is null where the mean size is within the margin. Agreement between methods doesn't show that they're right.", "quantities": [{"quantity": "the reaction's energy, in eV", "methods_and_checks": ["Plane-wave PAW DFT. rev-vdW-DF2 made the structures and vibrations, from starts that learned potentials proposed, and r²SCAN+rVV10, optB88-vdW and RPBE are single points on those structures. optB88-vdW is close kin to rev-vdW-DF2, so their agreement shows little, and RPBE has no dispersion, so it binds large fragments too weakly. A star marks what is adsorbed. Each fragment is alone in its cell on a clean face, where a film that grows is crowded and rough. Energies are electronic, with no zero-point energy unless they say so. Against 9 binding energies of H, O and small molecules on Ru, Rh and Ir, derived from measurements, the mean absolute error was 0.33 eV (29% of the mean size) in rev-vdW-DF2, 0.49 (43%) in r²SCAN+rVV10, 0.33 (29%) in optB88-vdW and 0.29 (25%) in RPBE. In rev-vdW-DF2, all of them were too strong. RPBE's error is mostly that of NH₃ and two alkanes, which it binds too weakly or not at all. In rev-vdW-DF2, 7 differences between them of over 0.2 eV (0.61 on average) were 25% off, and 100% had the right sign. So rev-vdW-DF2 missed our pass mark (0.2 eV and 25%, with differences under 50% off and 85% right in sign). Trends between faces are barely tested. No measured case had a halogen, a precursor or a large ligand, or was on Mo or a compound. In all 26 whole reactions that were checked against tabulated enthalpies (of metal halides, carbonyls and RuO₄), all four methods put the way from the gaseous precursor to the film too far uphill, by a mean 1.6 to 1.9 eV a molecule (47% to 57% of the mean size). Their spread doesn't show this error, and how it's shared among the steps is unknown."], "members": [{"member": "Al₃Ta(110)", "rev-vdW-DF2": 0.78, "optB88-vdW": 0.78, "RPBE": 0.59}, {"member": "Al₃Ti(110)", "rev-vdW-DF2": 0.6, "r²SCAN+rVV10": 0.71, "optB88-vdW": 0.6, "RPBE": 0.52}, {"member": "CoAl(110)", "rev-vdW-DF2": -0.23, "r²SCAN+rVV10": -0.43, "optB88-vdW": -0.06, "RPBE": 0.01}, {"member": "D0₂₃-ZrAl₃(110)", "rev-vdW-DF2": 0.55, "r²SCAN+rVV10": 0.55, "optB88-vdW": 0.57, "RPBE": 0.45}, {"member": "IrAl(110)", "rev-vdW-DF2": -0.03, "r²SCAN+rVV10": -0.07, "optB88-vdW": 0.07, "RPBE": 0.04}, {"member": "NiAl(100)", "rev-vdW-DF2": -0.39, "r²SCAN+rVV10": -0.33, "optB88-vdW": -0.39, "RPBE": -0.39}, {"member": "NiAl(110)", "rev-vdW-DF2": 0.76, "r²SCAN+rVV10": 0.86, "optB88-vdW": 0.77, "RPBE": 0.75}, {"member": "Ni₂Al₃(10-11)", "rev-vdW-DF2": -0.36, "r²SCAN+rVV10": -0.26, "optB88-vdW": -0.36, "RPBE": -0.41}, {"member": "RhAl(110)", "rev-vdW-DF2": 0.19, "r²SCAN+rVV10": 0.21, "optB88-vdW": 0.28, "RPBE": 0.28}, {"member": "RuAl(100)", "rev-vdW-DF2": 0.34, "r²SCAN+rVV10": 0.71, "optB88-vdW": 0.32, "RPBE": 0.37}, {"member": "RuAl(110)", "rev-vdW-DF2": -0.38, "r²SCAN+rVV10": -0.43, "optB88-vdW": -0.24, "RPBE": -0.18}, {"member": "γ-TiAl(110)", "rev-vdW-DF2": 0.55, "r²SCAN+rVV10": 0.64, "optB88-vdW": 0.55, "RPBE": 0.47}]}, {"quantity": "the barrier, as the rise from the reactants to the highest of them, the top and the products, in eV", "methods_and_checks": ["Plane-wave PAW DFT. rev-vdW-DF2 made the structures and vibrations, from starts that learned potentials proposed, and r²SCAN+rVV10, optB88-vdW and RPBE are single points on those structures. optB88-vdW is close kin to rev-vdW-DF2, so their agreement shows little, and RPBE has no dispersion, so it binds large fragments too weakly. A star marks what is adsorbed. Each fragment is alone in its cell on a clean face, where a film that grows is crowded and rough. Energies are electronic, with no zero-point energy unless they say so. Against 15 barriers of small molecules on Ru, Rh, Ir and NiAl, derived from measurements (three are those of functionals that match molecular beams, one of them RPBE), the mean absolute error was 0.41 eV (46% of the mean size) in rev-vdW-DF2, 0.50 (55%) in r²SCAN+rVV10, 0.35 (39%) in optB88-vdW and 0.16 (18%) in RPBE. On average rev-vdW-DF2 put the 7 from the gas 0.56 eV (77%) too low, the 5 splittings on the surface 0.29 eV (31%) too low and the 3 recombinations 0.28 eV (22%) too high. In rev-vdW-DF2, 29 differences between them of over 0.2 eV (0.87 on average) were 58% off, and 86% had the right sign. So rev-vdW-DF2 missed our pass mark (0.2 eV and 25%, with differences under 50% off and 85% right in sign). RPBE met it. Trends between faces are barely tested. No measured case had a halogen, a precursor or a large ligand, or was on Mo or a silicide. In all 26 whole reactions that were checked against tabulated enthalpies (of metal halides, carbonyls and RuO₄), all four methods put the way from the gaseous precursor to the film too far uphill, by a mean 1.6 to 1.9 eV a molecule (47% to 57% of the mean size). Their spread doesn't show this error, and how it's shared among the steps is unknown."], "members": [{"member": "Al₃Ta(110)", "note": "The saddle's mode hardly changes the reacting Al–C distance, so it's mainly another motion, such as a turn, a slide or an approach to the slab. On a rigid slab the saddle has no imaginary mode, so its lowest one is left out of the rates.", "r²SCAN+rVV10": 1.13, "RPBE": 0.94}, {"member": "Al₃Ti(110)", "rev-vdW-DF2": 0.6, "r²SCAN+rVV10": 0.71, "optB88-vdW": 0.6, "RPBE": 0.52}, {"member": "CoAl(110)", "rev-vdW-DF2": 0.25, "r²SCAN+rVV10": 0.1, "optB88-vdW": 0.35, "RPBE": 0.43}, {"member": "D0₂₃-ZrAl₃(110)", "rev-vdW-DF2": 0.55, "r²SCAN+rVV10": 0.55, "optB88-vdW": 0.57, "RPBE": 0.51}, {"member": "IrAl(110)", "rev-vdW-DF2": 0.78, "r²SCAN+rVV10": 0.72, "optB88-vdW": 0.86, "RPBE": 0.97}, {"member": "NiAl(100)", "rev-vdW-DF2": 0.45, "r²SCAN+rVV10": 0.58, "optB88-vdW": 0.47, "RPBE": 0.61}, {"member": "NiAl(110)", "note": "On a rigid slab the saddle has no imaginary mode, so its lowest one is left out of the rates.", "rev-vdW-DF2": 0.85, "r²SCAN+rVV10": 0.86, "optB88-vdW": 0.91, "RPBE": 1.04}, {"member": "Ni₂Al₃(10-11)", "rev-vdW-DF2": 0.39, "r²SCAN+rVV10": 0.44, "optB88-vdW": 0.41, "RPBE": 0.52}, {"member": "RhAl(110)", "rev-vdW-DF2": 0.62, "r²SCAN+rVV10": 0.56, "optB88-vdW": 0.69, "RPBE": 0.83}, {"member": "RuAl(100)", "rev-vdW-DF2": 0.52, "r²SCAN+rVV10": 0.9, "optB88-vdW": 0.47, "RPBE": 0.7}, {"member": "RuAl(110)", "rev-vdW-DF2": 0.11, "r²SCAN+rVV10": 0.1, "optB88-vdW": 0.19, "RPBE": 0.28}, {"member": "γ-TiAl(110)", "rev-vdW-DF2": 0.55, "r²SCAN+rVV10": 0.64, "optB88-vdW": 0.55, "RPBE": 0.53}]}]}